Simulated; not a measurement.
{"material": "amorphous SiO₂/largely crystalline HfO₂ with an oxide layer of 50% Ca and 50% La, at 3.6×10¹⁴ cations/cm²", "family": "thinner and thicker dipole layers between amorphous silica and largely crystalline hafnia", "design": {"dopant": "Ca", "codopant": "La", "share": 50, "cations": 4}, "added_cations_1e14_per_cm2": {"Ca": 1.81, "La": 1.81}, "method": "Learned potentials made this structure. NEP89 quenched the two films, and PET-MAD relaxed them, and then, with every mass set to 25 u, melted the middle of the stack at 5000 K, held it at 3200 K for 4.5 ps, cooled it to 1400 K in 9 ps and then to 100 K, and relaxed it. r²SCAN at 500 eV (PAW, Γ point, dipole correction) then relaxed it for up to 12 steps, towards 0.12 eV/Å. Atoms tagged 0 stayed where the potentials put them, and those tagged 2 moved as one body. The undoped stacks' and crystalline oxides' values were calculated beforehand in the DFT code, with the same PAW files. A threshold shift is the vacuum step of a blank, which is the same stack with a layer of HfO₂, less this stack's. The blank's layer has as many cations as this one. What HSE06 adds to the blank is taken from a blank with eight. No cell was tested for whether bonds still join the silica to the hafnia.", "check_against_measurements": "At this dose the method failed its check. With La, Al and Y, mean shifts from the blank were 0.165 V off, where predicting no shift gives 0.166, though the three came out in the measured order. From the stack with no layer, which wasn't the check's zero, they were 0.05 V off. The measured values were interpolated or scaled from other doses, and the other elements and quantities are unchecked at this one. No measured shift was compared for Ca. Measured with La alone, in other stacks: −55 mV for each 10¹⁴/cm² (Suarez-Segovia et al., IEEE Electron Device Letters), and −0.35 V from a cap of unknown dose (Sato et al., VLSI Symposium 2008).", "limits": "There is no silicon channel, gate metal or fixed charge, and the layer was put at the interface by hand. The potentials have no explicit long-range electrostatics. PET-MAD's energies favour large dipoles more than r²SCAN's do, so it probably exaggerates differences between layers. The slab's free faces can set its gap. The melt's height is fixed by an assumed volume for each oxide, which the added thickness mostly repeats.", "note": "This is one small glass. Its step scatters from glass to glass by 0.6 to 1.2 V, depending on the layer, so only the mean of many is a prediction. A state's shares are as the DFT code divides it among the atoms, and another division would give other shares.", "zero_of_the_shifts": "The blank only adds HfO₂ to HfO₂, which should shift nothing, yet its vacuum step lies 0.21 ± 0.05 V from that of the stack with no layer, for an unknown cause. So the zero of these shifts is unsure by about that much, and those from the blank were mostly more negative than the measured ones.", "threshold_shift_of_all_cells_V": {"mean": -0.35, "standard_error": 0.078, "cells": 127, "mean_from_the_stack_with_no_layer": -0.136}, "r2SCAN": {"vacuum_step_hafnia_less_silica_eV": -1.978, "slab_gap_eV": 3.614, "highest_filled_state_shares": {"O": 0.93, "Si": 0.04, "Hf": 0.0, "La": 0.0, "Ca": 0.02}, "lowest_empty_state_shares": {"O": 0.39, "Si": 0.0, "Hf": 0.6, "La": 0.0, "Ca": 0.0}, "threshold_shift_V": 0.103, "largest_force_left_eV_per_angstrom": 0.427, "dopants": {"Ca": {"effective_coordination_number": 5.25, "oxygen_bond_angstrom": 2.325, "share_of_its_oxygens_on_Si": 0.5, "share_of_its_oxygens_on_Hf": 0.67}, "La": {"effective_coordination_number": 4.89, "oxygen_bond_angstrom": 2.403, "share_of_its_oxygens_on_Si": 0.73, "share_of_its_oxygens_on_Hf": 0.64}}, "Si_O_Si_bridges": 41, "oxygens_on_one_Si": 15, "O_O_bonds": 0}, "structure_from_the_learned_potentials": {"cell_angstrom": [10.5, 10.5, 28.0], "elements": "O Si Si Si O O O Si O O O Si Si O Si O Si Si Si O Si O O Si O O O Si Si O O O O O Si O O Si O O Si O O O O Si O O Si O O O O Si O Si O O O Si Si O O Si O O O O O O O O Hf O O Hf O O O O Hf O O Hf Hf O Hf O O O Hf O Hf O O O O O Hf O Hf O O O Hf O O Hf O O Hf Hf O O Hf O O O O Hf Hf O O O O Hf O Hf O O Hf O O O Hf O O O Hf O Hf O O Hf O La O O La Ca O Ca O", "tags": "111000111110010001101110010110011100010110000011001010110000011100100001212122111212211222111112212121112212111121222211221111222212112222221121111111111", "positions_angstrom": [[0.555, 9.488, 15.237], [8.325, 4.328, 10.428], [6.726, 6.921, 9.25], [1.159, 3.825, 6.075], [6.919, 7.622, 6.09], [6.469, 1.469, 6.312], [3.352, 8.577, 11.217], [2.541, 7.927, 12.485], [7.858, 5.702, 14.431], [0.3, 6.995, 14.658], [2.565, 6.38, 12.339], [8.874, 3.632, 6.4], [10.361, 4.846, 8.575], [1.753, 2.273, 19.1], [3.841, 4.795, 5.879], [1.033, 4.197, 7.661], [7.846, 0.888, 6.989], [8.196, 1.176, 10.034], [3.333, 9.943, 10.308], [4.77, 3.497, 5.48], [8.004, 4.316, 13.606], [9.777, 0.798, 10.216], [3.379, 8.32, 13.958], [8.081, 8.376, 6.974], [1.217, 0.791, 8.311], [1.155, 8.725, 12.811], [1.856, 8.238, 7.492], [3.97, 7.18, 14.983], [0.505, 10.498, 9.51], [8.982, 2.022, 6.694], [10.392, 9.069, 8.944], [8.039, 4.669, 12.019], [6.156, 7.285, 10.723], [7.262, 0.315, 11.049], [2.26, 1.358, 7.209], [3.602, 4.779, 7.478], [3.718, 9.927, 8.702], [0.065, 8.473, 14.033], [2.317, 4.683, 5.286], [7.909, 2.771, 10.22], [5.239, 2.855, 13.538], [7.567, 8.204, 8.534], [1.594, 2.268, 6.06], [10.159, 4.002, 5.449], [4.715, 6.122, 5.557], [6.066, 3.047, 6.363], [5.85, 9.805, 13.002], [5.81, 1.959, 12.367], [0.318, 7.854, 7.968], [0.245, 6.421, 8.741], [1.567, 7.234, 16.943], [8.157, 9.908, 6.433], [1.773, 10.386, 10.536], [4.162, 3.597, 8.42], [4.243, 7.776, 16.466], [5.838, 0.418, 11.849], [7.372, 3.883, 5.838], [3.384, 2.216, 8.021], [7.768, 0.681, 8.575], [3.17, 9.232, 7.326], [5.41, 7.195, 6.567], [4.07, 3.966, 9.94], [7.554, 5.514, 9.614], [1.178, 6.084, 15.659], [5.585, 6.609, 8.082], [2.811, 0.039, 6.432], [4.118, 3.978, 13.234], [9.612, 7.793, 6.847], [8.996, 4.578, 7.723], [4.389, 8.449, 6.635], [5.712, 3.369, 7.935], [4.486, 0.368, 10.943], [4.271, 0.142, 22.285], [6.915, 7.028, 16.997], [5.743, 0.143, 20.9], [0.598, 9.219, 17.319], [2.978, 8.9, 22.657], [8.263, 7.142, 20.706], [7.068, 8.759, 19.068], [4.336, 8.885, 18.793], [8.105, 3.677, 18.533], [8.266, 3.642, 20.707], [1.869, 5.393, 19.108], [4.271, 3.643, 22.288], [6.855, 5.396, 21.192], [4.728, 4.238, 16.192], [3.076, 3.798, 15.048], [5.738, 7.144, 20.898], [0.172, 1.892, 22.708], [0.171, 8.894, 22.711], [3.373, 0.257, 18.525], [0.2, 5.093, 16.583], [0.65, 3.94, 18.385], [4.594, 10.462, 16.788], [9.508, 5.195, 18.834], [3.018, 0.144, 20.7], [5.419, 8.892, 22.713], [1.772, 8.908, 19.022], [9.523, 3.642, 22.288], [2.089, 0.14, 17.056], [1.604, 5.397, 21.186], [10.069, 0.316, 17.901], [6.984, 5.291, 19.108], [7.286, 3.846, 16.754], [1.608, 1.895, 21.185], [0.487, 7.146, 20.895], [9.157, 3.308, 14.084], [6.858, 1.893, 21.193], [6.562, 3.646, 14.102], [7.167, 10.317, 16.947], [5.792, 8.874, 17.376], [6.372, 5.376, 15.884], [5.743, 3.644, 20.901], [1.674, 2.176, 14.94], [1.607, 8.895, 21.184], [0.492, 0.144, 20.894], [0.169, 5.394, 22.711], [5.416, 5.394, 22.714], [2.886, 5.998, 15.253], [0.054, 3.278, 15.455], [9.521, 7.144, 22.288], [8.269, 0.137, 20.708], [7.385, 1.81, 18.953], [9.418, 8.348, 18.021], [4.454, 2.022, 18.486], [8.329, 10.457, 18.548], [3.016, 3.645, 20.704], [9.526, 0.141, 22.287], [8.229, 5.396, 22.662], [8.232, 1.895, 22.663], [8.261, 6.881, 18.634], [2.976, 5.399, 22.657], [5.364, 6.613, 14.397], [4.321, 5.665, 18.504], [6.856, 8.893, 21.191], [3.011, 7.153, 20.702], [0.49, 3.646, 20.895], [2.979, 1.896, 22.656], [4.268, 7.145, 22.286], [5.419, 1.893, 22.714], [3.055, 7.186, 18.477], [2.296, 3.719, 17.059], [8.229, 8.893, 22.664], [3.597, 3.824, 18.62], [9.74, 2.899, 17.376], [7.074, 7.871, 12.87], [4.495, 2.003, 14.727], [9.931, 4.368, 10.069], [2.882, 0.135, 14.948], [5.92, 1.833, 16.687], [9.075, 8.603, 13.483], [4.268, 5.472, 11.367], [1.236, 4.628, 14.568]]}, "structure_after_r2SCAN": {"cell_angstrom": [10.5, 10.5, 28.0], "elements": "O Si Si Si O O O Si O O O Si Si O Si O Si Si Si O Si O O Si O O O Si Si O O O O O Si O O Si O O Si O O O O Si O O Si O O O O Si O Si O O O Si Si O O Si O O O O O O O O Hf O O Hf O O O O Hf O O Hf Hf O Hf O O O Hf O Hf O O O O O Hf O Hf O O O Hf O O Hf O O Hf Hf O O Hf O O O O Hf Hf O O O O Hf O Hf O O Hf O O O Hf O O O Hf O Hf O O Hf O La O O La Ca O Ca O", "tags": "111000111110010001101110010110011100010110000011001010110000011100100001212122111212211222111112212121112212111121222211221111222212112222221121111111111", "positions_angstrom": [[0.744, 9.904, 14.82], [8.342, 4.359, 10.436], [6.744, 6.928, 9.231], [1.159, 3.825, 6.075], [6.919, 7.622, 6.09], [6.469, 1.469, 6.312], [3.248, 8.436, 10.941], [2.409, 7.96, 12.279], [7.609, 5.949, 14.292], [0.258, 7.385, 14.522], [2.525, 6.409, 12.329], [8.874, 3.632, 6.4], [10.361, 4.846, 8.575], [2.004, 2.808, 18.757], [3.841, 4.795, 5.879], [1.033, 4.197, 7.661], [7.846, 0.888, 6.989], [8.183, 1.197, 10.032], [3.291, 9.923, 10.263], [4.77, 3.497, 5.48], [8.003, 4.532, 13.605], [9.759, 0.799, 10.22], [3.253, 8.62, 13.627], [8.081, 8.376, 6.974], [1.217, 0.791, 8.311], [0.991, 8.733, 12.418], [1.856, 8.238, 7.492], [3.953, 7.688, 14.767], [0.49, 10.508, 9.508], [8.982, 2.022, 6.694], [10.392, 9.069, 8.944], [8.102, 4.775, 11.996], [6.139, 7.346, 10.674], [7.219, 0.335, 11.035], [2.26, 1.358, 7.209], [3.602, 4.779, 7.478], [3.718, 9.927, 8.702], [0.066, 8.814, 13.78], [2.317, 4.683, 5.286], [7.927, 2.795, 10.228], [5.37, 3.149, 13.207], [7.567, 8.204, 8.534], [1.594, 2.268, 6.06], [10.159, 4.002, 5.449], [4.715, 6.122, 5.557], [6.066, 3.047, 6.363], [5.802, 10.084, 13.097], [5.699, 2.151, 12.027], [0.318, 7.854, 7.968], [0.245, 6.421, 8.741], [1.667, 7.783, 16.657], [8.157, 9.908, 6.433], [1.769, 10.44, 10.525], [4.162, 3.597, 8.42], [4.226, 8.557, 16.107], [5.794, 0.551, 11.815], [7.372, 3.883, 5.838], [3.384, 2.216, 8.021], [7.768, 0.681, 8.575], [3.17, 9.232, 7.326], [5.41, 7.195, 6.567], [4.071, 4.002, 9.929], [7.562, 5.532, 9.6], [1.27, 6.532, 15.444], [5.585, 6.609, 8.082], [2.811, 0.039, 6.432], [4.461, 4.456, 12.961], [9.612, 7.793, 6.847], [8.996, 4.578, 7.723], [4.389, 8.449, 6.635], [5.712, 3.369, 7.935], [4.405, 0.293, 11.01], [4.562, 0.771, 21.918], [7.102, 7.736, 16.674], [6.034, 0.772, 20.534], [0.791, 9.811, 16.91], [3.27, 9.529, 22.291], [8.555, 7.77, 20.339], [7.29, 9.41, 18.715], [4.556, 9.508, 18.469], [8.301, 4.289, 18.213], [8.558, 4.271, 20.34], [2.232, 5.967, 18.709], [4.562, 4.272, 21.921], [7.146, 6.024, 20.825], [4.765, 4.518, 16.011], [3.186, 4.243, 14.636], [6.03, 7.773, 20.531], [0.463, 2.521, 22.342], [0.463, 9.523, 22.344], [3.558, 0.902, 18.158], [0.36, 5.561, 16.401], [0.853, 4.531, 18.181], [4.78, 11.099, 16.465], [9.722, 5.855, 18.569], [3.309, 0.773, 20.333], [5.71, 9.52, 22.346], [1.998, 9.532, 18.642], [9.814, 4.271, 21.922], [2.274, 0.694, 16.677], [1.896, 6.026, 20.819], [10.202, 0.939, 17.242], [7.184, 5.966, 18.728], [7.354, 4.452, 16.51], [1.9, 2.524, 20.818], [0.778, 7.775, 20.528], [9.276, 3.747, 14.17], [7.15, 2.522, 20.826], [6.759, 3.521, 13.926], [7.347, 10.942, 16.611], [5.972, 9.524, 17.048], [6.247, 5.992, 15.975], [6.034, 4.273, 20.534], [1.866, 2.62, 14.547], [1.898, 9.524, 20.817], [0.783, 0.774, 20.528], [0.461, 6.023, 22.344], [5.708, 6.023, 22.347], [2.987, 6.432, 15.14], [0.313, 3.665, 15.328], [9.812, 7.772, 21.921], [8.56, 0.766, 20.341], [7.604, 2.428, 18.641], [9.663, 9.04, 17.815], [4.661, 2.633, 18.145], [8.562, 11.086, 18.152], [3.307, 4.274, 20.337], [9.817, 0.77, 21.92], [8.521, 6.024, 22.295], [8.523, 2.524, 22.296], [8.504, 7.532, 18.288], [3.267, 6.028, 22.29], [5.369, 7.078, 14.338], [4.629, 6.353, 17.738], [7.148, 9.522, 20.824], [3.303, 7.782, 20.335], [0.782, 4.274, 20.529], [3.271, 2.525, 22.29], [4.559, 7.774, 21.919], [5.711, 2.522, 22.347], [3.244, 7.83, 18.09], [2.346, 4.134, 16.676], [8.521, 9.522, 22.297], [3.835, 4.426, 18.011], [9.913, 3.462, 17.274], [7.096, 8.095, 12.781], [4.503, 2.424, 14.379], [9.947, 4.377, 10.068], [3.128, 0.55, 14.6], [6.114, 2.433, 16.234], [9.03, 8.996, 13.392], [4.169, 5.795, 11.015], [1.327, 5.079, 14.343]]}, "run_times": ["melt and quench of 2 cells with the learned potential PET-MAD, 64 runs (153 atoms): 2,078 to 5,791 s each on 4 vCPUs (AMD EPYC, Intel Xeon).", "r²SCAN relaxation, 127 runs (153 atoms): 92 to 796 s each on 16 vCPUs (AMD EPYC, Intel Xeon).", "HSE06 single point, 4 runs (153 atoms): 467 to 1,190 s each on 16 vCPUs (AMD EPYC, Intel Xeon)."]}